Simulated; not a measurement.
{"formula": "NdTbBr5", "space_group": "P2_1/m", "property": "effective masses", "method": {"name": "r²SCAN+rVV10 without spin–orbit coupling or phonons, as the bare bands' conductivity masses, averaged over each edge's carriers at 300 K", "program": "Our DFT code and BoltzTraP2 26.3.1", "known_error": "We have no test on magnets or on bands as narrow as its holes', whose masses depend strongly on the functional, and whose real carriers often hop as small polarons."}, "notes": ["A carrier's mass is the harmonic mean over directions.", "The distance to the next band is the least at one k-point, among the states within 0.1 eV of the edge.", "Real 4f levels, which are left out, can lie within the gap, and then take the place of a band edge.", "The moments are held in their order, which a real crystal may have lost at 300 K. Another order, even of nearly the same energy, can halve or double a heavy mass.", "Values are capped at 50 mₑ. A heavier mass is only rough, and the interpolation's noise can make it far too light.", "The remaining notes are on the crystal's structure and ground state.", "Nd and Tb are calculated as trivalent, with their 4f electrons held in the core, so those moments and levels are left out. Their PAW files are pslibrary's, regenerated with an added f projector that was set by agreement with VASP.", "Nd is really divalent in salts such as its diiodide, but is held trivalent here. This crystal's salt-forming anions can't take three electrons from each Nd, so it may really hold Nd²⁺, with another gap, volume and energy, or lie above a mixture that does.", "r²SCAN+rVV10 can choose the wrong magnetic order, or give one to a crystal that really has none."], "caution": "The crystal's structure or ground state is in some doubt; see the notes after the results.", "values": {"electron_mass_mₑ": 1.8, "electron_masses_by_direction_mₑ": {"along b": 0.86, "at 3° from a": 2.4, "at 3° from the normal to the ab plane": 8.2}, "electron_density_of_states_mass_mₑ": 1.9, "effective_density_of_conduction_states_at_300_K_per_cm3": 6.5e+19, "distance_to_the_next_conduction_band_of_its_spin_eV": 0.01, "hole_mass_mₑ": 5.7, "hole_masses_by_direction_mₑ": {"along b": 2.0, "along c": 33, "along a": "over 50"}, "hole_density_of_states_mass_mₑ": 7.6, "effective_density_of_valence_states_at_300_K_per_cm3": 5.2e+20, "distance_to_the_next_valence_band_of_its_spin_eV": 0.0}, "structure": {"cell": {"a": 7.786, "b": 4.07, "c": 13.1, "beta": 89.66}, "sites": [["Nd", "2e", 0.0847, 0.25, 0.1608], ["Tb", "2e", 0.58, 0.25, 0.6571], ["Br", "2e", 0.1525, 0.25, 0.9278], ["Br", "2e", 0.3128, 0.25, 0.4886], ["Br", "2e", 0.656, 0.25, 0.2795], ["Br", "2e", 0.6403, 0.25, 0.8767], ["Br", "2e", 0.9513, 0.25, 0.674]], "relaxed_in": "r²SCAN+rVV10", "starting_structure": "a calculated one from the Alexandria database"}, "ground_state": {"method": "r²SCAN+rVV10", "program": "our DFT code", "energy_above_hull_meV_per_atom": 0, "magnetic_order_without_4f_moments": "antiferromagnetic"}, "notes_on_the_results": {"notes": ["Holes: 2.05 mₑ along b, 32.7 along c and 150 along a, with a harmonic mean of 5.72. Their density-of-states mass, with all bands and valleys, is 7.56 mₑ. At the edge's own wavevector, the next band of its spin lies 0.06 eV lower. Among the states within 0.1 eV of the edge, that vertical distance falls to zero.", "The magnetic cell is twice as large as the crystal's primitive cell. That folds the bands, so the next band can be the same one, brought from another wavevector.", "The remaining notes are on the crystal's structure and ground state.", "The crystal's strongest bonds, judged by their lengths, formed layers before its relaxation, and now form a three-dimensional network."]}, "run_times": {"this_property": ["Our DFT code, r²SCAN+rVV10 single point with band energies, 6 runs (28 atoms, 60 k-points, spin-polarised): from 25 s (bands at 1 k-point) to 3.4 min (bands at 320 k-points) on 16 vCPUs, summing to 11 min.", "BoltzTraP2, band interpolation and Boltzmann transport (28 atoms, 10 bands, 362 irreducible k-points): 3 s on 4 vCPUs (Intel Xeon).", "Together these used 3.0 vCPU-hours."]}}